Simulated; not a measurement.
{"formula": "Ti5Co2", "space_group": "C2/c", "property": "electric field gradients and quadrupole couplings", "method": {"name": "r²SCAN", "program": "dft", "known_error": "In our tests on 74 crystals, 83 quadrupole couplings of various elements lay typically 10% from the measured ones, and within 25% four times in five, though small ones can be far off."}, "notes": ["The gradients are for atoms at rest. Vzz is the tensor's principal value of largest size. A coupling is the size of eQVzz/h, for the isotope's tabulated quadrupole moment Q (Stone, IAEA, INDC(NDS)-0833, 2021). A site's number counts its element's sites in the structure's order.", "The remaining notes are on the crystal's structure and ground state.", "r²SCAN puts the magnetic metals Cr, Fe and Co too low in energy beside many of their compounds, so one that has been made can seem unstable, most of all where that element is among its competing phases."], "caution": "Some of these results are doubtful; see the notes after them.", "structure": {"cell": {"a": 13.648, "b": 5.577, "c": 5.618, "beta": 92.93}, "sites": [["Ti", "4e", 0, 0.0338, 0.25], ["Ti", "8f", 0.0916, 0.3703, 0.9574], ["Ti", "8f", 0.2242, 0.0522, 0.2804], ["Co", "8f", 0.1131, 0.2272, 0.5329]], "relaxed_in": "r²SCAN", "starting_structure": "a calculated one from the Alexandria database"}, "values": {"sites": {"Ti1": {"Vzz_1e21_V_per_m2": -2.22, "asymmetry": 0.87, "isotope": "49Ti", "quadrupole_coupling_size_MHz": 13.3, "highest_NQR_line_MHz": 2.62}, "Ti2": {"Vzz_1e21_V_per_m2": -3.06, "asymmetry": 0.29, "isotope": "49Ti", "quadrupole_coupling_size_MHz": 18.2, "highest_NQR_line_MHz": 3.88}, "Ti3": {"Vzz_1e21_V_per_m2": -4.92, "asymmetry": 0.76, "isotope": "49Ti", "quadrupole_coupling_size_MHz": 29.4, "highest_NQR_line_MHz": 5.91}, "Co": {"Vzz_1e21_V_per_m2": 1.48, "asymmetry": 0.81, "Vzz_axis": "at 51° to its shortest bond (to Ti)", "isotope": "59Co", "quadrupole_coupling_size_MHz": 15.0, "highest_NQR_line_MHz": 2.99}}}, "ground_state": {"method": "r²SCAN", "program": "dft", "energy_above_hull_meV_per_atom": 108, "magnetic_order": "none"}, "notes_on_the_results": {"notes": ["By Löwdin's projections, Co's d orbitals hold 7.90 electrons, and dxy + dx²−y² − (dxz + dyz)/2 − dz² is −0.02, with z along the axis of Vzz. These counts move charge from anions to cations, so they compare only between sites with like neighbours, and to about 0.03 electron. A positive imbalance makes Vzz more positive, but uneven p orbitals, which aren't counted, often outweigh it.", "At Ti1, Ti2 and Ti3, a coarser mesh of k-points may change the gradient by up to a quarter, or by 0.04 × 10²¹ V/m² where it is small.", "Where the asymmetry is near 1, Vzz's sign and axis say little."]}, "run_times": {"this_property": ["r²SCAN single point with electric field gradients, 2 runs (14 atoms): 36 s (900 k-points) and 41 s (420 k-points) on 16 vCPUs.", "r²SCAN single point (14 atoms, 420 k-points): 30 s on 16 vCPUs (Intel Xeon).", "Together these used 29 vCPU-minutes."]}}